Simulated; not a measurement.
{"formula": "Sc3CoIr2", "space_group": "Cmmm", "property": "Bader charges", "method": {"name": "r²SCAN, with Bader's analysis of the density", "program": "our DFT code", "known_error": "In our tests on over 100 crystals, our DFT code's and VASP's mean charges of an element differed by 0.01 e in the median, and by about 0.3 e at most, in perchlorates, where our DFT code's match a calculation with all the electrons."}, "notes": ["Sites are numbered by element in the order of the structure's list, and are given only where an element's atoms differ by 0.05 e or more.", "A Bader charge is not an oxidation state: in a salt it's usually smaller, and in an alloy it also counts how the atoms share the space.", "Our own script averages the atoms' charges, and gives any maximum of the density on a bond between two like atoms of a non-metal or metalloid to those atoms.", "Electrons between the atoms, as in an electride, count as an atom's unless the density has a maximum there.", "The values leave out spin–orbit coupling.", "The remaining notes are on the crystal's structure and ground state.", "r²SCAN puts the magnetic metals Cr, Fe and Co too low in energy beside many of their compounds, so one that has been made can seem unstable, most of all where that element is among its competing phases.", "r²SCAN can give a metal moments that are too large, or that the real one lacks, and can choose the wrong order."], "caution": "The crystal's structure or ground state is in some doubt; see the notes after the results.", "values": {"mean_charges_e": {"Sc": 1.57, "Co": -1.07, "Ir": -1.82}, "charges_of_unlike_sites_e": {"Ir1": -2.08, "Ir2": -1.56, "Ir3": -1.81}, "mean_basin_volumes_Å3": {"Sc": 9.8, "Co": 18.7, "Ir": 24.6}}, "structure": {"cell": {"a": 4.506, "b": 13.513, "c": 6.407}, "sites": [["Sc", "4k", 0, 0, 0.247], ["Sc", "8n", 0, 0.3318, 0.2451], ["Co", "4i", 0, 0.1667, 0], ["Ir", "2b", 0.5, 0, 0], ["Ir", "2c", 0.5, 0, 0.5], ["Ir", "4j", 0, 0.1663, 0.5]], "relaxed_in": "r²SCAN", "starting_structure": "a calculated one from the Alexandria database"}, "ground_state": {"method": "r²SCAN", "program": "our DFT code", "energy_above_hull_meV_per_atom": 14, "magnetic_order": "ferrimagnetic"}, "notes_on_the_results": {"notes": ["The remaining notes are on the crystal's structure and ground state.", "Another structure of this formula, one built by analogy with a form of Sc₃RhIr₂, in space group P-3m1, lies 12 meV per atom below the crystal."]}, "run_times": {"this_property": ["Our DFT code, r²SCAN single point with Bader charges (12 atoms, 480 k-points, spin-polarised): 74 s on 16 vCPUs (Intel Xeon)."]}}